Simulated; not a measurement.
{"title": "Selective deposition: binding and first reactions of hexyne [3-hexyne] on AlN(0001), with NH₂ on three in four of the top Al atoms and NH₃ on the rest", "notation": "A star marks what is bound to the surface. ·H marks a molecule or ligand that has taken up a hydrogen.", "series": [{"series": "Selective deposition: hexyne [3-hexyne] on each surface", "what_changes": "the surface"}, {"series": "Selective deposition: each inhibitor on AlN(0001), with NH₂ on three in four of the top Al atoms and NH₃ on the rest", "what_changes": "the inhibitor"}], "method": {"slab": "The slab was cut from the bulk crystal, with 4 bilayers, and H on three in four of the back's N atoms, which fills its bands. The lowest 2 bilayers and those H are held. The best arrangements from annealing with the learned potential PET-MAD-S were at most 0.01 eV lower in DFT. For this record DFT relaxed all but the 57 held atoms of the slab's 144 (Al₄₈N₆₀H₃₆), in a periodic cell of 10.75 by 10.75 Å at 120° (1.00 nm²) that is 35 Å high.", "dft": "Plane-wave PAW DFT, with a cutoff of 510 eV (around which the plane waves fade out), the Γ point alone, Gaussian smearing of 0.01 eV and a dipole correction. Each gas is one molecule in a box, at the same cutoff. Structures were converged on r²SCAN+rVV10's own forces, to 0.03 eV/Å unless a doubt says otherwise, by our optimiser, in which a learned potential only chooses the next point. Each energy is then a single point with a search for lower electronic states, magnetic ones included. The values in HSE06-D3(BJ), optB88-vdW, rev-vdW-DF2 and ωB97M-V are such single points on r²SCAN+rVV10's structures, and not those methods' own minima or saddles. The values on a finer k-mesh are single points on the same structures.", "search_for_poses": "Poses of the whole molecule were proposed by the learned potential PET-MAD-S 1.6.0 and another learned potential, from 240 starts and by brief heating. DFT relaxed 5 of the lowest. The bound state is the lowest that stayed whole, of those and of the reactions' own starts, and a lower one may exist.", "search_for_reactions": "The sorts of reaction were chosen by rule, from the molecule's groups and the face's sites. Each was searched with the potential PET-MAD (PET-MAD-S 1.6, learned from r²SCAN without spin), with D3(BJ) added, from many docked starts at a few sites of each kind and from the lowest poses, by climbing from half-made bonds and by driving them. A second search with a learned potential proposed further paths. DFT followed the likeliest paths of the likeliest sorts, going by their tops and by how firmly their products are held. A product is its own path's, and a lower one may lie at another site. No barrier was searched for between the gas, the bound state and a path's own start, unless its outcome or doubts say so. A lower path, or another reaction altogether, may exist.", "warnings": "The optimiser's points go through the program's interface for dynamics, which can warn of a trajectory's energy whenever the search jumps to an unrelated structure. A real change of electronic state at a given structure shows against its single point, and is then listed as a doubt.", "states": "All of these are r²SCAN+rVV10's, unless a key names another method. An atom's number is its place in the cell, and a bonded neighbour is any atom within about 1.3 times the sum of the covalent radii, which at a saddle can be a mere contact. An imaginary wavenumber is from DFT's curvature along a direction that the optimiser's model gave, so its size is a lower limit. A slab's gap and edges are those of the whole thin slab at its k-points, surface states and underside included, so they aren't the material's own. Where a molecule has no bound empty level, its LUMO is a state of its box. The dipole is the whole cell's, and is positive where its positive end is on top. Lists of vibrations hold the other atoms still, and so can give a smaller imaginary one. Positions are those of the molecule and the atoms that hold it, with the vacuum along +z."}, "known_errors": ["This method's transition states missed our check against measurements: r²SCAN+rVV10 put 18 of 19, mostly of small molecules on silicon and metals, lower against the gas than experiments do, and was off by 0.38 eV on average (76% of their mean size, or 3.7 decades in a rate at 250 °C), and rev-vdW-DF2 by 0.30 eV (59%). A second check judged r²SCAN+rVV10's mean errors by pass marks that we fixed beforehand. Its measurements are mostly of small molecules, and its desorptions mostly of weakly bound ones, near 200 K. The 55 free-energy barriers to desorption from metals were 22% off, mostly too high, which passes, but is no better than guessing one value for all (rev-vdW-DF2 was 30% off, mostly too low, and misses). Without Au and Ag r²SCAN+rVV10's error is 32%, which would miss. The 31 on bare oxides and graphite were 18% off, which passes (rev-vdW-DF2 was 29% off, and misses). The 20 prefactors of desorption were 1.5 decades off, mostly too high, which only just passes, but is no better than guessing one value for all. The 16 free-energy barriers to a first reaction on metals were 26% off, mostly too low, which misses (rev-vdW-DF2 was 26% off, mostly too low, and misses). The 14 free-energy barriers to a layer's decomposition on metals were 51% off, mostly too high, which misses, and is no better than guessing one value for all (rev-vdW-DF2 was 50% off, and misses). The worst was four times too high, in a perfect layer that left its fragments no free site, and 3 more layers gave no value. The 10 chances that a precursor reacts at a collision were 4.2 decades off, too high in 8, which misses, and is no better than guessing one value for all (rev-vdW-DF2 was 4.0 decades off, too high in 8, and misses). About half of those references are our estimates from the dose that saturates a face, whereas the calculation is for its best site. The 12 chances that H₂ or CH₄ reacts at a collision with a metal were 1.6 decades off, too high in 12, which passes (rev-vdW-DF2 was 1.0 decades off, too high in 10, and passes). The 43 full layers' densities were 27% off, which misses. On metals the outcome was right for 42 of 43 molecules that react on heating, and 18 of 27 that leave whole, which misses. Another 5 of its slowest cases hadn't ended. No rate was checked for a precursor of Mo, Ru or Hf, on a native oxide, or for any precursor on a layer.", "In r²SCAN+rVV10, 39 bound states moved by 0.02 eV on average (1% of the binding), and by 0.2 eV at most. The tops of 34 fastest reactions moved by 0.11 eV (11% of the barrier): four were lower by 0.1 to 0.5 eV, and three were higher, the worst by 0.8 and 1.2 eV. Once a slower reaction's top fell by 0.5 eV, which made it the fastest. Both searches share their potentials and their rules for sites, so they can miss the same path.", "Outside the rates, energies are electronic ones, extrapolated to no smearing, with no zero-point, thermal or entropy terms and no spin–orbit coupling. They hold for this slab and coverage, and the slab's size wasn't varied for this case.", "The face is one ideal slab, without steps, defects or impurities other than any that its description names, and it carries one such molecule in each cell.", "These are calculated steps on ideal slabs, and no forecast of whether or where a film grows, even where the methods agree. A rule that we built on such steps called 22 of 50 published cases of selective deposition rightly (44%), where always saying “no selectivity” gets 25."], "doubts": ["Some of these results are doubtful; see the notes after them."], "binding": {"value": {"quantity": "adsorption energy, which is negative where it binds. With its sign turned it's the barrier to desorption, if none lies in the way of adsorption", "eV": {"r²SCAN+rVV10": -0.55, "HSE06-D3(BJ)": -0.55, "optB88-vdW": -0.66, "rev-vdW-DF2": -0.47, "ωB97M-V": -0.6, "r²SCAN+rVV10 on a finer k-mesh": -0.55}, "agreement": "The slab's 5 methods with dispersion agree on the sign, and span 0.19 eV, or 35% of r²SCAN+rVV10's value."}, "relaxed_poses_above_the_lowest_in_r²SCAN+rVV10_eV": "0.00, 0.01, 0.09, 0.12 (it reacted), 0.34 (it reacted). These are the relaxations' own energies, before any search for a lower magnetic state.", "held_by": "no bond or hydrogen bond, going by distances", "shortest_distances_Å": {"its H to the face's H": 2.24}, "states": {"the surface alone": {"bonded_neighbours_Å": {"H107": "N106 1.04", "H117": "N116 1.01"}, "bader_charges_e": {"H107": 0.47, "H117": 0.36}, "gap_eV": {"r²SCAN+rVV10": 2.89, "HSE06-D3(BJ)": 3.47}, "band_edges_from_the_vacuum_eV": {"r²SCAN+rVV10": {"highest_filled": -5.23, "lowest_empty": -2.34}, "HSE06-D3(BJ)": {"highest_filled": -5.87, "lowest_empty": -2.4}}, "dipole_e_Å": -0.85}, "the free molecule": {"bonded_neighbours_Å": {"C145": "H153 1.09, H151 1.09, H152 1.09, C146 1.53", "H155": "C146 1.09", "H157": "C149 1.09"}, "bader_charges_e": {"C145": 0.06, "H155": 0.01, "H157": 0.01}, "homo_lumo_gap_eV": {"r²SCAN+rVV10": 5.93, "HSE06-D3(BJ)": 6.21}}, "the bound molecule": {"bonded_neighbours_Å": {"H107": "N106 1.04", "H117": "N116 1.01", "C145": "H153 1.09, H152 1.09, H151 1.09, C146 1.53", "H155": "C146 1.10", "H157": "C149 1.10"}, "bader_charges_e": {"H107": 0.47, "H117": 0.36, "C145": 0.06, "H155": 0.02, "H157": 0.03, "sum over the atoms from the gas": -0.01}, "gap_eV": {"r²SCAN+rVV10": 2.89, "HSE06-D3(BJ)": 3.47}, "dipole_e_Å": -0.83}}, "vibrations": {"method": "r²SCAN+rVV10, harmonic, with imaginary wavenumbers written as negative", "moving_atoms": "C6H10", "zero_point_energy_less_the_reactants_eV": 0.02, "wavenumbers_per_cm": [3109, 3108, 3104, 3103, 3030, 3027, 3026, 3026, 3002, 2996, 2316, 1497, 1495, 1484, 1483, 1473, 1469, 1394, 1392, 1342, 1336, 1287, 1283, 1165, 1099, 1095, 1077, 1074, 989, 926, 785, 781, 697, 519, 479, 396, 301, 231, 191, 178, 124, 103, 95, 76, 74, 32, 17, 13]}, "positions_Å": "N106 -0.96 4.76 16.90; H107 -0.91 5.77 17.16; N116 1.60 3.14 16.91; H117 1.84 2.33 17.46; C145 2.75 2.23 20.26; C146 1.22 2.12 20.20; C147 0.56 3.41 20.16; C148 0.04 4.51 20.14; C149 -0.64 5.79 20.16; C150 -2.17 5.65 20.26; H151 3.13 2.79 19.40; H152 3.20 1.23 20.24; H153 3.07 2.74 21.16; H154 0.86 1.57 21.08; H155 0.92 1.52 19.33; H156 -0.27 6.38 21.00; H157 -0.40 6.36 19.25; H158 -2.55 5.05 19.43; H159 -2.64 6.63 20.23; H160 -2.45 5.15 21.19"}, "reactions": [{"sort": "addition of the face's N–H across its C≡C bond", "equation": "N–H* + hexyne → N–(hexyne·H)*", "outcome": "All the structures that it had calculated, on any proposed path, were then linked to their near neighbours. The top that is given is the highest structure on the lowest such chain from the whole molecule to a product of this sort, perhaps at another site. That product lies at about -0.1 eV in r²SCAN+rVV10, and the one given on the surface is another form, the way to which wasn't searched for. Any doubts or notes on a saddle or a path are the first search's. At the path's start a proton had already moved. Driven back in DFT, that crossed a saddle at about -0.24 eV in r²SCAN+rVV10, which isn't clearly above the rest of the path.", "doubts": ["Its top is the highest structure on the lowest way through all that DFT's search calculated, and may be no true saddle."], "values": [{"quantity": "barrier, from the bound molecule to the approximate top", "eV": {"r²SCAN+rVV10": 1.8, "HSE06-D3(BJ)": 1.9, "optB88-vdW": 1.81, "rev-vdW-DF2": 1.73, "ωB97M-V": 2.1, "r²SCAN+rVV10 on a finer k-mesh": 1.81}, "agreement": "The slab's 5 methods with dispersion span 0.37 eV, or 21% of r²SCAN+rVV10's value."}, {"quantity": "energy of the approximate top, from the reactants apart", "eV": {"r²SCAN+rVV10": 1.25, "HSE06-D3(BJ)": 1.35, "optB88-vdW": 1.15, "rev-vdW-DF2": 1.26, "ωB97M-V": 1.5, "r²SCAN+rVV10 on a finer k-mesh": 1.25}, "agreement": "The slab's 5 methods with dispersion agree on the sign, and span 0.35 eV, or 28% of r²SCAN+rVV10's value."}, {"quantity": "reaction energy with all the products on the surface, from the reactants apart", "eV": {"r²SCAN+rVV10": -0.85, "HSE06-D3(BJ)": -0.91, "optB88-vdW": -0.82, "rev-vdW-DF2": -0.74, "ωB97M-V": -0.78, "r²SCAN+rVV10 on a finer k-mesh": -0.85}, "agreement": "The slab's 5 methods with dispersion agree on the sign, and span 0.17 eV, or 20% of r²SCAN+rVV10's value."}], "states": [{"state": "the approximate top", "lengths_Å": {"H125–C148": 1.67, "C147–N133": 1.96, "N122–H125": 1.1, "H134–N122": 4.08, "N133–H134": 1.03}, "bonded_neighbours_Å": {"N122": "H123 1.02, H124 1.04, H125 1.10, Al90 1.90", "H125": "N122 1.10", "N133": "H135 1.02, H134 1.03, Al93 1.92", "H134": "N133 1.03", "C147": "C148 1.26, C146 1.48", "C148": "C147 1.26, C149 1.49"}, "bader_charges_e": {"N122": -1.46, "H125": 0.46, "N133": -1.4, "H134": 0.41, "C147": -0.27, "C148": -0.07}, "gap_eV": {"r²SCAN+rVV10": 1.5, "HSE06-D3(BJ)": 1.92}, "dipole_e_Å": -1.03}, {"state": "the products together on the surface", "bonded_neighbours_Å": {"N122": "H134 1.02, H123 1.03, H124 1.04, Al90 1.92", "H125": "C148 1.07", "N133": "H135 1.02, C147 1.41, Al93 1.91", "H134": "N122 1.02", "C147": "C148 1.35, C146 1.52, N133 1.41", "C148": "H125 1.07, C147 1.35, C149 1.50"}, "bader_charges_e": {"N122": -1.42, "H125": -0.02, "N133": -1.51, "H134": 0.43, "C147": 0.35, "C148": -0.09}, "gap_eV": {"r²SCAN+rVV10": 1.82, "HSE06-D3(BJ)": 2.23}, "dipole_e_Å": -1.01}], "vibrations_at_its_top": {"method": "r²SCAN+rVV10, harmonic, with imaginary wavenumbers written as negative", "moving_atoms": "C6H13N", "zero_point_energy_less_the_reactants_eV": -0.02, "wavenumbers_per_cm": [3411, 3127, 3109, 3101, 3083, 3074, 3028, 3009, 3002, 3000, 2970, 2968, 2064, 1887, 1628, 1499, 1497, 1487, 1486, 1477, 1443, 1392, 1384, 1355, 1345, 1327, 1292, 1288, 1157, 1130, 1116, 1095, 1075, 1071, 1058, 1038, 995, 924, 820, 761, 745, 704, 633, 451, 441, 409, 362, 327, 310, 268, 255, 201, 183, 133, 127, 82, 60, 41, 32, -300]}, "positions_Å": {"the approximate top": "Al90 4.49 1.54 15.00; Al93 7.16 0.01 15.07; N122 4.37 1.53 16.89; H123 4.35 2.51 17.19; H124 3.45 1.10 17.11; H125 5.04 1.08 17.64; N133 7.38 -0.09 16.98; H134 7.46 -1.12 17.08; H135 8.33 0.26 17.11; C145 8.05 -0.27 20.99; C146 8.11 -0.41 19.47; C147 6.89 0.15 18.85; C148 5.75 0.64 19.09; C149 4.96 0.95 20.32; C150 3.75 1.85 20.09; H151 8.00 0.78 21.29; H152 8.94 -0.71 21.45; H153 7.18 -0.78 21.40; H154 8.22 -1.46 19.20; H155 9.01 0.10 19.10; H156 4.62 0.00 20.75; H157 5.60 1.41 21.09; H158 3.23 2.06 21.03; H159 3.03 1.38 19.42; H160 4.05 2.81 19.66", "the products together on the surface": "Al90 4.48 1.55 14.96; Al93 7.15 -0.01 15.17; N122 4.43 1.64 16.88; H123 4.43 2.64 17.14; H124 3.55 1.17 17.18; H125 5.11 -0.19 18.41; N133 7.48 0.04 17.06; H134 5.21 1.21 17.38; H135 8.47 0.25 17.00; C145 8.67 -1.21 20.08; C146 8.41 0.11 19.35; C147 7.20 0.05 18.43; C148 5.98 -0.03 19.02; C149 5.66 0.06 20.48; C150 4.45 0.98 20.71; H151 7.84 -1.47 20.74; H152 9.58 -1.16 20.68; H153 8.79 -2.05 19.38; H154 9.30 0.40 18.79; H155 8.26 0.89 20.10; H156 5.42 -0.93 20.89; H157 6.51 0.43 21.06; H158 4.17 1.02 21.77; H159 3.59 0.62 20.15; H160 4.67 1.99 20.38"}}], "rates": {"about": "Rates are by transition-state theory, from each named method's energies on r²SCAN+rVV10's structures, with a value for each temperature. The spread is the range of the methods' logarithms. rev-vdW-DF2 and optB88-vdW are close kin, so their agreement shows little. Gases are ideal, with their translation, rigid rotation, symmetry number and spin. Calculated vibrations are r²SCAN+rVV10's harmonic ones, of the whole molecule and of the surface's light atoms that it engages. A small imaginary one counts as real, and any under 50 cm⁻¹ is raised to that. Every site is taken to cover 0.2 nm², to match the calculated one, to ignore its neighbours and to trap each molecule that strikes it while it's empty. Desorption follows from that by detailed balance. “At once” marks a constant over kT/h, about 10¹³ s⁻¹, where this theory fails and no spread is given. A reaction's rate is how fast an unreacted site is converted for good, if that were its only reaction. A product can fall back until its by-product leaves, or until a further step uses it up, which is assumed to take a second. Only the time that a site spends unreacted is counted, so a rate can exceed that step's. The rate includes the wait for a molecule, so it can't exceed the collisions, and methods that all reach that limit may still differ on the barrier. Tunnelling, other conformers and a weakly bound molecule's free gliding are left out, so the spread isn't the whole error. These are single steps on an ideal face, and not rates of growth.", "celsius": [150, 250, 350, 450], "gas_pressure_Pa": 10, "log10_collisions_with_a_site_per_second": [4.5, 4.4, 4.4, 4.3], "the_whole_molecule": {"vibrations": "calculated", "entropy_of_adsorption_J_per_mol_K_at_250_C_and_1_bar": -164, "desorption": {"log10_prefactor_per_second_at_250_C": 16.7, "arrhenius_activation_energy_eV_at_250_C": {"r²SCAN+rVV10": 0.44, "optB88-vdW": 0.55, "HSE06-D3(BJ)": 0.44, "ωB97M-V": 0.49}, "log10_rate_constant_per_second": {"r²SCAN+rVV10": [11.5, 12.5, "at once", "at once"], "rev-vdW-DF2": [12.4, "at once", "at once", "at once"], "optB88-vdW": [10.1, 11.4, 12.2, 12.8], "HSE06-D3(BJ)": [11.4, 12.5, "at once", "at once"], "ωB97M-V": [10.9, 12.0, 12.7, "at once"], "spread": [2.3, null, null, null]}}, "log10_share_of_sites_taken_if_it_did_not_react": {"r²SCAN+rVV10": [-7.0, -8.1, -8.8, -9.3], "rev-vdW-DF2": [-7.9, -8.8, -9.4, -9.8], "optB88-vdW": [-5.7, -7.0, -7.9, -8.5], "HSE06-D3(BJ)": [-7.0, -8.1, -8.8, -9.3], "ωB97M-V": [-6.4, -7.6, -8.4, -8.9], "spread": [2.2, 1.8, 1.5, 1.3]}}, "reactions": [{"equation": "N–H* + hexyne → N–(hexyne·H)*", "note": "An approximate top stands in for its transition state, so its rate is rough.", "vibrations": "calculated", "over_its_transition_state_from_the_bound_molecule": {"log10_prefactor_per_second_at_250_C": 11.0, "arrhenius_activation_energy_eV_at_250_C": {"r²SCAN+rVV10": 1.72, "rev-vdW-DF2": 1.65, "optB88-vdW": 1.73, "HSE06-D3(BJ)": 1.82, "ωB97M-V": 2.01}, "log10_rate_constant_per_second": {"r²SCAN+rVV10": [-9.5, -5.6, -2.9, -1.0], "rev-vdW-DF2": [-8.7, -4.9, -2.4, -0.5], "optB88-vdW": [-9.6, -5.7, -3.0, -1.1], "HSE06-D3(BJ)": [-10.7, -6.6, -3.8, -1.7], "ωB97M-V": [-13.0, -8.4, -5.3, -3.1], "spread": [4.3, 3.5, 2.9, 2.6]}}, "log10_reverse_rate_constant_per_second": {"r²SCAN+rVV10": [-10.1, -5.6, -2.5, -0.3], "rev-vdW-DF2": [-8.9, -4.6, -1.7, 0.5], "optB88-vdW": [-8.6, -4.3, -1.5, 0.6], "HSE06-D3(BJ)": [-12.0, -7.1, -3.8, -1.4], "ωB97M-V": [-12.2, -7.3, -4.0, -1.5], "spread": [3.6, 3.0, 2.5, 2.1]}, "log10_chance_that_a_colliding_molecule_reacts_before_it_leaves": {"r²SCAN+rVV10": [-21.0, -18.1, -16.1, -14.8], "rev-vdW-DF2": [-21.0, -18.1, -16.1, -15.3], "optB88-vdW": [-19.7, -17.1, -15.2, -14.6], "HSE06-D3(BJ)": [-22.2, -19.0, -16.9, -15.3], "ωB97M-V": [-23.9, -20.4, -18.0, -16.3], "spread": [4.2, 3.3, 2.8, 1.7]}, "log10_rate_per_site_per_second": {"r²SCAN+rVV10": [-16.5, -13.7, -11.7, -10.5], "rev-vdW-DF2": [-16.6, -13.7, -11.8, -10.9], "optB88-vdW": [-15.3, -12.7, -10.9, -10.3], "HSE06-D3(BJ)": [-17.7, -14.6, -12.5, -11.0], "ωB97M-V": [-19.4, -16.0, -13.7, -12.0], "spread": [4.1, 3.3, 2.8, 1.7]}}]}, "notes_on_the_results": {"doubts": ["The slab is undoped, so the field of the crystal's spontaneous polarisation isn't screened by carriers. Its lowest empty level lies at its back, which narrows its gap and can take an adsorbate's electron."]}, "run_times": ["placing of the adsorbate's starts, by geometry alone: 5 s on 4 vCPUs (Intel Xeon).", "relaxations with a learned potential, and not DFT, 2 runs (160 atoms): 1 to 48 s each on one shared H100.", "anneals by molecular dynamics, and relaxations with a learned potential, and not DFT, 2 runs (160 atoms): 17 to 39 s each on one shared H100.", "search for poses with the learned potential PET-MAD-S 1.6.0 and D3 (160 atoms): 1,688 s on 16 vCPUs (AMD EPYC).", "r²SCAN+rVV10 relaxation, with the learned potential PET-MAD choosing the steps, 12 runs (144 to 160 atoms): 33 to 452 s each on 16 vCPUs (AMD EPYC, Intel Xeon).", "r²SCAN+rVV10 single point, with a search for lower electronic states, 18 runs (144 to 160 atoms): 37 to 222 s each on 16 vCPUs (AMD EPYC, Intel Xeon).", "r²SCAN+rVV10 relaxation of a molecule in the DFT code, with the learned potential PET-MAD choosing the steps (16 atoms): 26 s on 8 vCPUs (AMD EPYC).", "r²SCAN+rVV10 single point of a molecule in the DFT code, with a search for lower electronic states, 2 runs (16 atoms): 24 to 49 s each on 8 vCPUs (AMD EPYC, Intel Xeon).", "search for the step's paths with the learned potential PET-MAD and D3(BJ) (160 atoms): 17,827 s on 16 vCPUs (AMD EPYC).", "first guesses at the step's saddles with the learned potential PET-MAD and D3(BJ) (160 atoms): 907 s on 16 vCPUs (AMD EPYC).", "searches for saddles and their ends with a learned potential, and not DFT, 3 runs (160 atoms): 26 to 410 s each on one shared H100.", "turning groups about their bonds, with no energies: 5 s on 4 vCPUs (AMD EPYC).", "checks of the proposed structures with the learned potential PET-MAD and D3(BJ) (160 atoms): 307 s on 8 vCPUs (AMD EPYC).", "r²SCAN+rVV10 search for saddles and their ends in the DFT code, with the learned potential PET-MAD choosing the steps, 2 runs (160 atoms): 624 to 4,649 s each on 16 vCPUs (AMD EPYC).", "rev-vdW-DF2 single point, with a search for lower electronic states, 6 runs (144 to 160 atoms): 32 to 141 s each on 16 vCPUs (AMD EPYC, Intel Xeon).", "optB88-vdW single point, with a search for lower electronic states, 6 runs (144 to 160 atoms): 30 to 186 s each on 16 vCPUs (AMD EPYC, Intel Xeon).", "HSE06-D3(BJ) single point, with a search for lower electronic states, 3 runs (144 to 160 atoms): 12 to 22 s each on one H200.", "ωB97M-V single point, with a search for lower electronic states, 3 runs (144 to 160 atoms): 21 to 22 s each on one H200.", "rev-vdW-DF2 single point of a molecule in the DFT code, with a search for lower electronic states (16 atoms): 23 s on 8 vCPUs (AMD EPYC).", "optB88-vdW single point of a molecule in the DFT code, with a search for lower electronic states (16 atoms): 21 s on 8 vCPUs (AMD EPYC).", "HSE06-D3(BJ) single point of a molecule in the DFT code, with a search for lower electronic states (16 atoms): 32 s on 8 vCPUs (AMD EPYC).", "ωB97M-V single point of a molecule in the DFT code, with a search for lower electronic states (16 atoms): 101 s on 8 vCPUs (AMD EPYC).", "rev-vdW-DF2 single points on 3 structures in the DFT code, with a search for lower electronic states (160 atoms): 106 s on 16 vCPUs (AMD EPYC).", "optB88-vdW single points on 3 structures in the DFT code, with a search for lower electronic states (160 atoms): 139 s on 16 vCPUs (AMD EPYC).", "HSE06-D3(BJ) single points on 3 structures in the DFT code, with a search for lower electronic states (160 atoms): 33 s on one H200.", "ωB97M-V single points on 3 structures in the DFT code, with a search for lower electronic states (160 atoms): 59 s on one H200.", "r²SCAN+rVV10 single points on 3 structures in the DFT code, with a search for lower electronic states (160 atoms): 404 s on 16 vCPUs (AMD EPYC).", "r²SCAN+rVV10 force constants by finite differences in the DFT code, 15 runs (144 to 160 atoms): 206 to 744 s each on 16 vCPUs (AMD EPYC, Intel Xeon).", "r²SCAN+rVV10 force constants by finite differences in the DFT code (16 atoms): 395 s on 8 vCPUs (AMD EPYC).", "HSE06-D3(BJ) single point, with a search for lower electronic states, 3 runs (160 atoms): 163 to 237 s each on 16 vCPUs (AMD EPYC).", "ωB97M-V single point, with a search for lower electronic states, 3 runs (160 atoms): 444 to 600 s each on 16 vCPUs (AMD EPYC, Intel Xeon)."]}